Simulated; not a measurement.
{"material": "amorphous As₃₆Se₆₄", "family": "selector and phase-change alloys", "design": {"base": "Se", "second": "As", "second_percent": 36, "third": null, "third_percent": 0, "fourth": null, "fourth_percent": 0}, "nominal_atomic_percent": {"As": 36.0, "Se": 64.0}, "method": "A learned potential (a NEP) cooled 6 melts of about 100 atoms (starting temperature 1200 K) at 0.7 K/ps, under 0.3 GPa, and another, PET-MAD, annealed them. r²SCAN+rVV10 then relaxed each glass's atoms and volume at 0 K. The melts were cooled under a load, which was chosen to bring six trial glasses near their measured densities. So fast a quench leaves more disorder than a real glass has, and the composition may really crystallise or unmix. VASP then calculated the cells in r²SCAN+rVV10 at one k-point, without spin. A learned potential proposes how the ions follow a strain or a field, and directions in which it slides are pinned. That can leave one cell's modulus a fifth too high. The moduli are Voigt's averages, an upper bound. Neighbours are counted within 0.4 Å of the sum of their covalent radii but not across four-membered rings, and their means are over the atoms. The mean bond length averages each kind of bond's median. The formation energy is from the elements' crystals and molecules, with no correction. The electrons' responses are plain r²SCAN's. The spectrum is of independent electrons on a finer mesh, with the empty bands raised by HSE06's shift. Tauc's line is fitted where α is 100,000 to 400,000 per cm. The index is at 1550 nm, from that spectrum alone. The index leaves out the defects' absorption, below the Tauc gap or under 0.25 eV in r²SCAN. A nearly gapless cell's index can be a fifth from the others'.", "check_against_measurements": {"summary": "Against measurements on chalcogenide films and glasses, this method's mean error, and its root-mean-square error in a change, were: density 3% low and 4% (32 cases, and 1 with no value); Young's modulus 14% low and 20% (32 cases); index 7% high and 11% (18 cases); dielectric constant κ 4% high and 24% (8 cases, and 2 with no value); Tauc gap 22% low and 29% (27 cases). Over amorphous materials of all sorts, they were 1% high and 2% for 50 bond lengths, and 1% high and 13% for 53 coordination numbers. Between like materials the Tauc gap did no better than predicting no change. There were too few cases to judge dielectric constant κ. No formation energy or thermal conductivity was compared.", "properties": {"density": {"bar": "met", "least_change_taken_as_resolved": "10%"}, "Young's modulus": {"bar": "missed, with an error in a change of 20%, against a bar of 13% and 44% for predicting no change", "least_change_taken_as_resolved": "22%"}, "refractive index": {"bar": "missed, with an error in a change of 11%, against a bar of 3.5% and 22% for predicting no change", "least_change_taken_as_resolved": "13%"}, "mean bond length": {"bar": "missed, with an error in a change of 2.7% among films, against a bar of 2% and 22% for predicting no change", "least_change_taken_as_resolved": "4%"}, "mean coordination number": {"bar": "missed, with an error in a change of 13% (15% among films), against a bar of 10% and 69% for predicting no change", "least_change_taken_as_resolved": "17%"}}, "failed": {"Tauc gap, between like materials": "an error in a change of 29%, against a bar of 9% and 24% for predicting no change"}}, "remarks": ["Tauc's line is fitted to the cells' mean r²SCAN spectrum of independent electrons, raised by that much, where α is 100,000 to 400,000 cm⁻¹."], "density_g_per_cm3": {"mean": 4.374, "standard_error": 0.038, "cells": 6}, "youngs_modulus_gpa": {"mean": 13.592, "standard_error": 1.031, "cells": 6}, "refractive_index": {"mean": 2.802, "standard_error": 0.028, "cells": 4}, "static_dielectric_constant": {"mean": 10.134, "standard_error": 0.533, "cells": 4}, "tauc_gap_ev": {"mean": 1.549, "standard_error": 0.033, "cells": 4}, "mean_coordination": {"mean": 2.36, "standard_error": 0.0, "cells": 6}, "mean_bond_length_angstrom": {"mean": 2.419, "standard_error": 0.001, "cells": 6}, "formation_energy_ev_per_atom": {"mean": -0.027, "standard_error": 0.001, "cells": 6}, "neighbours": {"As": {"As": {"number": 0.111, "median_distance_angstrom": 2.536}, "Se": {"number": 2.889, "median_distance_angstrom": 2.425}}, "Se": {"As": {"number": 1.625, "median_distance_angstrom": 2.425}, "Se": {"number": 0.375, "median_distance_angstrom": 2.352}}}, "spectrum": {"note": "Near and below the gap it includes the defect states that so fast a quench leaves.", "photon_energy_ev": [0.5, 1.0, 1.5, 2.0, 2.5, 3.0, 3.5, 4.0, 4.5], "epsilon_2": [0.0, 0.0, 0.031, 1.245, 4.554, 7.118, 8.645, 9.73, 9.671]}, "notes_on_the_results": {"remarks": ["HSE06's highest filled and lowest empty levels at Γ, which may be a defect's, lie 1.84, 1.45, 1.78, 1.72 eV apart in the cells. It puts the six levels on each side of the gap 0.53 eV further apart, on average, than r²SCAN does.", "The cells' own indices are 2.763, 2.843, 2.858, 2.743, and those cells' mean density is 4.419 g/cm³."]}, "run_times": ["melt and quench on a learned NEP in LAMMPS, and an anneal on PET-MAD-S 1.6, 6 runs (100 atoms): 827 to 885 s each on 4 vCPUs (AMD EPYC, Intel Xeon).", "r²SCAN+rVV10 relaxation in VASP, 6 runs (100 atoms): 486 to 1,568 s each on 16 vCPUs (AMD EPYC).", "r²SCAN response to a field in VASP, 4 runs (100 atoms): 965 to 2,061 s each on 16 vCPUs (AMD EPYC).", "r²SCAN+rVV10 force constants in VASP, 4 runs (100 atoms): 371 to 847 s each on 16 vCPUs (AMD EPYC, Intel Xeon).", "r²SCAN+rVV10 elastic constants in VASP, 6 runs (100 atoms): 605 to 753 s each on 16 vCPUs (AMD EPYC, Intel Xeon).", "HSE06 levels in VASP, 4 runs (100 atoms): 133 to 297 s each on 16 vCPUs (AMD EPYC).", "r²SCAN optical spectrum in VASP, 4 runs (100 atoms): 310 to 749 s each on 16 vCPUs (AMD EPYC, Intel Xeon)."]}